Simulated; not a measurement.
{"formula": "RbSeBr3", "space_group": "P1", "property": "spin–orbit splittings at the band edges", "method": {"name": "r²SCAN with spin–orbit coupling", "program": "dft", "known_error": "In our tests on 11 semiconductors with no atom heavier than tellurium, r²SCAN's split-off energies were typically 5% under the measured ones (in Carrier and Wei, arXiv:cond-mat/0403409), while its gaps are usually too narrow, and its spin splittings have had only one test against measurement (Sakano et al., arXiv:1205.3005)."}, "notes": ["The bands, and so the gap, were made self-consistent with spin–orbit coupling, with no atom moved.", "Coordinates of k are in the reciprocal axes of the conventional cell.", "The remaining notes are on the crystal's structure and ground state.", "The gap of a halide in r²SCAN+rVV10 is typically 25 to 35% too narrow, by our tests."], "caution": "The crystal's structure or ground state is in some doubt; see the notes after the results.", "values": {"r²SCAN_gap_without_the_coupling_eV": 1.98, "r²SCAN_gap_with_the_coupling_eV": 1.92, "valence_top_at": "near k = (0.46, 0.08, −0.04)", "conduction_bottom_at": "near k = (0.09, 0.49, −0.29)", "valence_spin_splitting_meV": 8, "valence_spin_splitting_coefficient_α_eV_Å": 0.08, "conduction_spin_splitting_meV": 78}, "structure": {"cell": {"a": 7.381, "b": 8.139, "c": 7.606, "alpha": 108.16, "beta": 109.83, "gamma": 114}, "sites": [["Rb", "1a", 0, 0, 0], ["Rb", "1a", 0.0755, 0.5759, 0.5234], ["Se", "1a", 0.5418, 0.3009, 0.8018], ["Se", "1a", 0.5439, 0.2173, 0.4517], ["Br", "1a", 0.0891, 0.0401, 0.5783], ["Br", "1a", 0.5148, 0.5968, 0.9279], ["Br", "1a", 0.5246, 0.5028, 0.4074], ["Br", "1a", 0.5554, 0.0455, 0.0907], ["Br", "1a", 0.5652, 0.9598, 0.5876], ["Br", "1a", 0.9988, 0.554, 1.0314]], "relaxed_in": "r²SCAN+rVV10", "starting_structure": "a calculated one from the Alexandria database"}, "ground_state": {"method": "r²SCAN+rVV10", "program": "dft", "energy_above_hull_meV_per_atom": 80, "magnetic_order": "none"}, "notes_on_the_results": {"notes": ["Without the coupling, neither edge is a threefold level that lies clear of the other bands, so no split-off energy is given.", "Spins at the valence edge: the band's two branches lie 7.7 meV apart. The edge lies 0.070 Å⁻¹ from the zone-boundary point k = (0.5, 0, 0), where time reversal makes them meet, and 1.1 meV higher than the band there. Near that point they part by 2αk, with a linear coefficient α of 0.08 eV Å roughly along [3 1 2], under 0.05 roughly along [2 2 −3], and next to nothing at right angles to both. The spins mix Rashba's pattern with Dresselhaus's. Their component along any one axis makes up at most 75% of their squared length, with each direction of k weighted by its splitting squared. Rashba's pattern makes up 29% of the spins' squared length, with the same weights.", "Spins at the conduction edge: the band's two branches lie 78 meV apart, with their spins roughly along [2 1 1]. The edge is a valley away from the k-points at which time reversal makes them meet, so it has no linear coefficient. Of such points the band comes nearest to the edge at the zone-boundary point k = (−0.5, 0.5, 0.5), 42 meV higher, near which its branches part by 2αk, with α of 0.26 eV Å roughly along [0 1 2] and next to nothing across it.", "The remaining notes are on the crystal's structure and ground state.", "The crystal's relaxation moved far from the starting structure."]}, "run_times": {"this_property": ["r²SCAN single point (10 atoms, 36 k-points): 17 s on 4 vCPUs (Intel Xeon).", "r²SCAN single point (10 atoms, 5×5×5 k-mesh): 18 s on 16 vCPUs (Intel Xeon).", "r²SCAN single point with band energies, 2 runs (10 atoms, 36 k-points): 11 s (bands at 126 k-points) and 11 s (bands at 52 k-points) on 16 vCPUs.", "r²SCAN single point with band energies (10 atoms, 36 k-points, bands at 15 k-points): 23 s on 4 vCPUs (Intel Xeon).", "r²SCAN+SOC single point with band energies (10 atoms, 36 k-points, with a search for the band edges over many further k-points): 58 s on 16 vCPUs (Intel Xeon).", "Together these used 29 vCPU-minutes."]}}